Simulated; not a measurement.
{"formula": "Na6VF8", "space_group": "Fm-3m", "property": "magnetic ground state among collinear orders", "method": {"name": "r²SCAN+U (U = 1 eV on V)", "program": "dft", "known_error": "On oxides and halides with a U in our tests, it told rightly whether a magnet has a net moment or is an antiferromagnet in 158 of 184, missed measured ordered moments by 0.3 μB on average, and gave an order to 10 of 11 that really have none. Its competing phases and elements may have used any of our builds. Put on one zero, their energies agreed within 0.13 meV per atom in nine of ten, but about one magnetic run in fifty ended in another state."}, "notes": ["The moments are spins alone, and a site's is that within a sphere whose radius is about 0.4 of its atom's shortest bond.", "In our tests on five chlorides and bromides, the gap in r²SCAN with a U was up to 1.5 eV too narrow. We have tested no fluoride, whose gap may be several eV too narrow."], "caution": "Some of these results are doubtful; see the notes after them.", "values": {"magnetic_order": "ferromagnetic", "kind_of_order_is_decided_in_this_method": false, "net_moment_μB_per_formula_unit": 3.0, "magnetisation_T": 0.18, "site_moments_μB": {"V": 2.26}, "list_of_orders": [{"order": "parallel spins", "energy_meV_per_magnetic_atom": 0}, {"order": "spins opposed in half of the V–V pairs at 6.51 Å", "energy_meV_per_magnetic_atom": 0.0}, {"order": "spins opposed in 2/3 of the V–V pairs at 6.51 Å", "energy_meV_per_magnetic_atom": 0.0}, {"order": "no moments", "energy_meV_per_magnetic_atom": 3734}]}, "structure": {"cell": {"a": 9.2}, "sites": [["Na", "24d", 0, 0.25, 0.25], ["V", "4a", 0, 0, 0], ["F", "8c", 0.25, 0.25, 0.25], ["F", "24e", 0.226, 0, 0]], "relaxed_in": "r²SCAN+U (U = 1 eV on V)", "starting_structure": "a calculated one from the Alexandria database"}, "ground_state": {"method": "r²SCAN+U", "program": "dft", "energy_above_hull_meV_per_atom": 6}, "notes_on_the_results": {"notes": ["By their coarse meshes of k-points, the list's energies can be several meV off.", "The lowest orders that were compared lie within 1 meV per magnetic atom of each other, so in this method the crystal would order only below about 10 K, if at all, unless other pairs of spins couple more strongly.", "The magnetic order is undecided, since the lowest states are too close to rank with confidence. One of them has opposed spins and no net moment, and the values are for another.", "This is the lowest state found from four collinear starts. The list's distances and energies, per V, are from rougher runs with fewer k-points, on the structure relaxed from parallel spins. With the full k-points, and relaxed only where that promised a gain, the best other state lies within 0.1 meV per V of it. The gap depends on the order: in r²SCAN+U and on the same k-points, another state, with opposed spins and no net moment, has a gap that is 0.09 eV wider. In the list, the state at +3734 is a metal."]}}